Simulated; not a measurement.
{"title": "Selective deposition: binding and first reactions of SiHCl₃ [trichlorosilane] on amorphous Si₂N₂O with 1.7 NH₂, 3.4 OH and 3.4 NH per nm²", "notation": "A star marks what is bound to the surface.", "series": [{"series": "Selective deposition: SiHCl₃ [trichlorosilane] on each surface", "what_changes": "the surface"}, {"series": "Selective deposition: each precursor on amorphous Si₂N₂O with 1.7 NH₂, 3.4 OH and 3.4 NH per nm²", "what_changes": "the precursor"}], "method": {"slab": "The slab was cut from a glass that learned NEP potentials quenched from the melt, and that r²SCAN+rVV10 relaxed to zero stress. Its lower part is held, and the cut bonds there are capped with H. The learned PET-MAD-S 1.6 annealed both the glass and the slab's top, and r²SCAN+rVV10 then chose among several forms. For this record DFT relaxed all but the 43 held atoms of the slab's 115 (Si₃₅N₃₈H₂₄O₁₈), in a periodic cell of 10.92 by 10.79 Å at 90° (1.18 nm²) that is 30 Å high.", "dft": "Plane-wave PAW DFT, with a cutoff of 540 eV (around which the plane waves fade out), the Γ point alone, Gaussian smearing of 0.01 eV and a dipole correction. Each gas is one molecule in a box, at the same cutoff. Structures were converged on r²SCAN+rVV10's own forces, to 0.03 eV/Å unless a doubt says otherwise, by our optimiser, in which a learned potential only chooses the next point. Each energy is then a single point with a search for lower electronic states, magnetic ones included. The values in HSE06-D3(BJ), optB88-vdW, rev-vdW-DF2 and ωB97M-V are such single points on r²SCAN+rVV10's structures, and not those methods' own minima or saddles.", "search_for_poses": "Poses of the whole molecule were proposed by the learned potential PET-MAD-S 1.6.0 and another learned potential, from 208 starts and by brief heating. DFT relaxed 7 of the lowest. The bound state is the lowest that stayed whole, of those and of the reactions' own starts, and a lower one may exist.", "search_for_reactions": "The sorts of reaction were chosen by rule, from the molecule's groups and the face's sites. Each was searched with the potential PET-MAD (PET-MAD-S 1.6, learned from r²SCAN without spin), with D3(BJ) added, from many docked starts at a few sites of each kind and from the lowest poses, by climbing from half-made bonds and by driving them. A second search with a learned potential proposed further paths. DFT followed the likeliest paths of the likeliest sorts, going by their tops and by how firmly their products are held. A product is its own path's, and a lower one may lie at another site. A saddle has a negative curvature in DFT, and was followed down on both sides. No barrier was searched for between the gas, the bound state and a path's own start, unless its outcome or doubts say so. A lower path, or another reaction altogether, may exist.", "warnings": "The optimiser's points go through the program's interface for dynamics, which can warn of a trajectory's energy whenever the search jumps to an unrelated structure. A real change of electronic state at a given structure shows against its single point, and is then listed as a doubt.", "states": "All of these are r²SCAN+rVV10's, unless a key names another method. An atom's number is its place in the cell, and a bonded neighbour is any atom within about 1.3 times the sum of the covalent radii, which at a saddle can be a mere contact. Energies count from the surface before the step, with any arriving gas far away. An imaginary wavenumber is from DFT's curvature along a direction that the optimiser's model gave, so its size is a lower limit. A slab's gap and edges are those of the whole thin slab at its k-points, surface states and underside included, so they aren't the material's own. Where a molecule has no bound empty level, its LUMO is a state of its box. The dipole is the whole cell's, and is positive where its positive end is on top. Positions are those of the molecule and the atoms that hold it, with the vacuum along +z."}, "known_errors": ["This method's transition states missed our check against measurements: r²SCAN+rVV10 put 18 of 19, mostly of small molecules on silicon and metals, lower against the gas than experiments do, and was off by 0.38 eV on average (76% of their mean size, or 3.7 decades in a rate at 250 °C), and rev-vdW-DF2 by 0.30 eV (59%). A second check judged r²SCAN+rVV10's mean errors by pass marks that we fixed beforehand. Its measurements are mostly of small molecules, and its desorptions mostly of weakly bound ones, near 200 K. The 55 free-energy barriers to desorption from metals were 22% off, mostly too high, which passes, but is no better than guessing one value for all (rev-vdW-DF2 was 30% off, mostly too low, and misses). Without Au and Ag r²SCAN+rVV10's error is 32%, which would miss. The 31 on bare oxides and graphite were 18% off, which passes (rev-vdW-DF2 was 29% off, and misses). The 20 prefactors of desorption were 1.5 decades off, mostly too high, which only just passes, but is no better than guessing one value for all. The 16 free-energy barriers to a first reaction on metals were 26% off, mostly too low, which misses (rev-vdW-DF2 was 26% off, mostly too low, and misses). The 14 free-energy barriers to a layer's decomposition on metals were 51% off, mostly too high, which misses, and is no better than guessing one value for all (rev-vdW-DF2 was 50% off, and misses). The worst was four times too high, in a perfect layer that left its fragments no free site, and 3 more layers gave no value. The 10 chances that a precursor reacts at a collision were 4.2 decades off, too high in 8, which misses, and is no better than guessing one value for all (rev-vdW-DF2 was 4.0 decades off, too high in 8, and misses). About half of those references are our estimates from the dose that saturates a face, whereas the calculation is for its best site. The 12 chances that H₂ or CH₄ reacts at a collision with a metal were 1.6 decades off, too high in 12, which passes (rev-vdW-DF2 was 1.0 decades off, too high in 10, and passes). The 43 full layers' densities were 27% off, which misses. On metals the outcome was right for 42 of 43 molecules that react on heating, and 18 of 27 that leave whole, which misses. Another 5 of its slowest cases hadn't ended. No rate was checked for a precursor of Mo, Ru or Hf, on a native oxide, or for any precursor on a layer.", "In r²SCAN+rVV10, 39 bound states moved by 0.02 eV on average (1% of the binding), and by 0.2 eV at most. The tops of 34 fastest reactions moved by 0.11 eV (11% of the barrier): four were lower by 0.1 to 0.5 eV, and three were higher, the worst by 0.8 and 1.2 eV. Once a slower reaction's top fell by 0.5 eV, which made it the fastest. Both searches share their potentials and their rules for sites, so they can miss the same path.", "Outside the rates, energies are electronic ones, extrapolated to no smearing, with no zero-point, thermal or entropy terms and no spin–orbit coupling. They hold for this slab and coverage, and the slab's size wasn't varied for this case.", "The face is one ideal slab, without steps, defects or impurities other than any that its description names, and it carries one such molecule in each cell.", "These are calculated steps on ideal slabs, and no forecast of whether or where a film grows, even where the methods agree. A rule that we built on such steps called 22 of 50 published cases of selective deposition rightly (44%), where always saying “no selectivity” gets 25.", "The Si₂N₂O slab isn't in its lowest form. The values here count from the slab as it was prepared, unless they say otherwise."], "doubts": ["This is one patch of 1.2 nm² of one glass, whose sites differ from each other and from other patches'. Its top has tetrahedra that share an edge, which may be unusually reactive.", "Some of these results are doubtful; see the notes after them."], "binding": {"value": {"quantity": "adsorption energy, which is negative where it binds. With its sign turned it's the barrier to desorption, if none lies in the way of adsorption", "eV": {"r²SCAN+rVV10": -0.54, "HSE06-D3(BJ)": -0.67, "optB88-vdW": -0.6, "rev-vdW-DF2": -0.46, "ωB97M-V": -0.5}, "agreement": "The slab's 5 methods with dispersion agree on the sign, and span 0.21 eV, or 39% of r²SCAN+rVV10's value."}, "relaxed_poses_above_the_lowest_in_r²SCAN+rVV10_eV": "0.00, 0.06, 0.06, 0.09, 0.10, 0.11, 0.11. These are the relaxations' own energies, before any search for a lower magnetic state.", "held_by": "1 bond between its Si and the face's O and 3 hydrogen bonds between its Cl and the face's H", "shortest_distances_Å": {"its Si to the face's O": 1.7, "its Cl to the face's H": 2.01}, "its_most_stretched_bond": "Si–Cl, by 18%", "states": {"the surface alone": {"bonded_neighbours_Å": {"O104": "H105 0.96, Si75 1.64", "H110": "O109 0.96"}, "bader_charges_e": {"O104": -1.45, "H110": 0.61}, "gap_eV": {"r²SCAN+rVV10": 4.45, "HSE06-D3(BJ)": 5.21}, "band_edges_from_the_vacuum_eV": {"r²SCAN+rVV10": {"highest_filled": -5.58, "lowest_empty": -1.13}, "HSE06-D3(BJ)": {"highest_filled": -6.24, "lowest_empty": -1.03}}, "dipole_e_Å": -0.1}, "the free molecule": {"bonded_neighbours_Å": {"Si116": "H117 1.47, Cl118 2.03, Cl119 2.03, Cl120 2.03", "Cl118": "Si116 2.03", "Cl120": "Si116 2.03"}, "bader_charges_e": {"Si116": 2.97, "Cl118": -0.77, "Cl120": -0.77}, "homo_lumo_gap_eV": {"r²SCAN+rVV10": 7.45, "HSE06-D3(BJ)": 8.21}}, "the bound molecule": {"bonded_neighbours_Å": {"O104": "Si75 1.61, Si116 1.70", "H110": "O109 0.98", "Si116": "H117 1.47, O104 1.70, Cl118 2.09, Cl119 2.10, Cl120 2.40", "Cl118": "Si116 2.09", "Cl120": "Si116 2.40"}, "bader_charges_e": {"O104": -1.69, "H110": 0.65, "Si116": 3.0, "Cl118": -0.78, "Cl120": -0.74, "sum over the atoms from the gas": 0.02}, "gap_eV": {"r²SCAN+rVV10": 4.49, "HSE06-D3(BJ)": 5.3}, "dipole_e_Å": -0.87}}, "vibrations": {"method": "r²SCAN+rVV10, harmonic, with imaginary wavenumbers written as negative", "moving_atoms": "H5Cl3NOSi", "zero_point_energy_less_the_reactants_eV": 0.08, "wavenumbers_per_cm": [3428, 3252, 3166, 3082, 2248, 1633, 1617, 1392, 1089, 935, 915, 829, 809, 684, 597, 527, 498, 486, 470, 351, 329, 285, 216, 188, 174, 163, 150, 145, 119, 96, 78, 57, 43]}, "positions_Å": "Si75 6.39 8.03 14.70; O104 7.27 8.19 16.04; O109 10.68 11.97 16.70; H110 9.91 11.63 17.21; Si116 7.72 9.41 17.13; H117 8.55 10.13 16.15; Cl118 8.59 8.04 18.45; Cl119 5.76 9.96 17.63; Cl120 8.46 11.20 18.55"}, "reactions": [{"sort": "exchange of its Cl with the face's O–H", "equation": "O–H* + SiHCl₃ → O–SiHCl₂* + HCl", "reacting_bonds": {"where_the_path's_search_began": "at an OH bonded to one Si, with the proton brought to an NH₂ bonded to one Si", "bonds_to_form": ["Si116–O104"], "bonds_to_break": ["O104–H105", "Si116–Cl119"], "pairs_that_the_search_drew_together": ["H105–Cl119", "H105–N106"]}, "outcome": "Two saddles were found on the path. At the path's start the molecule had already made a five-fold adduct with the face. Driven back in DFT, that met no clear barrier.", "values": [{"quantity": "barrier, from the bound molecule to the highest later saddle", "eV": {"r²SCAN+rVV10": 0.19, "HSE06-D3(BJ)": 0.19, "optB88-vdW": 0.18, "rev-vdW-DF2": 0.16, "ωB97M-V": 0.25}, "agreement": "The slab's 5 methods with dispersion span 0.09 eV, or 47% of r²SCAN+rVV10's value."}, {"quantity": "energy of the highest later saddle, from the reactants apart", "eV": {"r²SCAN+rVV10": -0.35, "HSE06-D3(BJ)": -0.49, "optB88-vdW": -0.42, "rev-vdW-DF2": -0.29, "ωB97M-V": -0.25}, "agreement": "The slab's 5 methods with dispersion agree on the sign, and span 0.24 eV, or 69% of r²SCAN+rVV10's value."}, {"quantity": "energy of an earlier saddle, which the molecule crosses as it binds, from the reactants apart", "eV": {"r²SCAN+rVV10": -0.21, "HSE06-D3(BJ)": -0.33, "optB88-vdW": -0.27, "rev-vdW-DF2": -0.16, "ωB97M-V": -0.11}, "agreement": "The slab's 5 methods with dispersion agree on the sign, and span 0.22 eV, or 105% of r²SCAN+rVV10's value."}, {"quantity": "reaction energy with all the products on the surface, from the reactants apart", "eV": {"r²SCAN+rVV10": -1.37, "HSE06-D3(BJ)": -1.45, "optB88-vdW": -1.41, "rev-vdW-DF2": -1.21, "ωB97M-V": -1.33}, "agreement": "The slab's 5 methods with dispersion agree on the sign, and span 0.24 eV, or 18% of r²SCAN+rVV10's value."}, {"quantity": "reaction energy with the by-product in the gas, from the reactants apart", "eV": {"r²SCAN+rVV10": -0.56, "HSE06-D3(BJ)": -0.67, "optB88-vdW": -0.63, "rev-vdW-DF2": -0.49, "ωB97M-V": -0.62}, "agreement": "The slab's 5 methods with dispersion agree on the sign, and span 0.18 eV, or 32% of r²SCAN+rVV10's value."}, {"quantity": "desorption energy of the by-product, which includes the surface's relaxation afterwards, with no barrier searched for", "eV": {"r²SCAN+rVV10": 0.81, "HSE06-D3(BJ)": 0.78, "optB88-vdW": 0.78, "rev-vdW-DF2": 0.72, "ωB97M-V": 0.71}, "agreement": "The slab's 5 methods with dispersion agree on the sign, and span 0.10 eV, or 12% of r²SCAN+rVV10's value."}], "states": [{"state": "the path's start", "is": "a minimum", "energy_eV": -0.3, "lengths_Å": {"Si116–O104": 2.07, "O104–H105": 1.0, "Si116–Cl119": 2.06, "H105–Cl119": 2.54, "H105–N106": 1.94}, "bonded_neighbours_Å": {"O104": "H105 1.00, Si75 1.69, Si116 2.07", "H105": "O104 1.00", "N106": "H107 1.01, H108 1.01, Si76 1.71", "Si116": "H117 1.46, Cl119 2.06, Cl120 2.06, Cl118 2.18, O104 2.07", "Cl119": "Si116 2.06"}, "bader_charges_e": {"O104": -1.52, "H105": 0.64, "N106": -1.59, "Si116": 2.97, "Cl119": -0.77, "sum over the atoms from the gas": 0.01}, "gap_eV": {"r²SCAN+rVV10": 4.53, "HSE06-D3(BJ)": 5.33}, "dipole_e_Å": -0.64}, {"state": "saddle 1", "is": "a saddle", "energy_eV": -0.21, "lengths_Å": {"Si116–O104": 1.87, "O104–H105": 1.18, "Si116–Cl119": 2.07, "H105–Cl119": 2.61, "H105–N106": 1.38}, "angles_deg": {"H105–O104–Si116": 117, "Cl119–Si116–O104": 90}, "imaginary_wavenumber_per_cm": 689, "bonded_neighbours_Å": {"O104": "H105 1.18, Si75 1.68, Si116 1.87", "H105": "O104 1.18", "N106": "H107 1.02, H108 1.02, Si76 1.76", "Si116": "H117 1.47, O104 1.87, Cl119 2.07, Cl120 2.07, Cl118 2.27", "Cl119": "Si116 2.07"}, "bader_charges_e": {"O104": -1.58, "H105": 0.6, "N106": -1.52, "Si116": 2.99, "Cl119": -0.77}, "gap_eV": {"r²SCAN+rVV10": 4.53, "HSE06-D3(BJ)": 5.33}, "dipole_e_Å": -0.77}, {"state": "intermediate 1", "is": "a minimum", "energy_eV": -0.54, "lengths_Å": {"Si116–O104": 1.7, "O104–H105": 2.39, "Si116–Cl119": 2.09, "H105–Cl119": 2.56, "H105–N106": 1.03}, "bonded_neighbours_Å": {"O104": "Si75 1.61, Si116 1.70", "H105": "N106 1.03", "N106": "H108 1.02, H105 1.03, H107 1.04, Si76 1.84", "Si116": "H117 1.47, O104 1.70, Cl119 2.09, Cl120 2.10, Cl118 2.39", "Cl119": "Si116 2.09"}, "bader_charges_e": {"O104": -1.69, "H105": 0.5, "N106": -1.41, "Si116": 3.0, "Cl119": -0.78}, "gap_eV": {"r²SCAN+rVV10": 4.49, "HSE06-D3(BJ)": 5.3}, "dipole_e_Å": -0.87}, {"state": "saddle 2", "is": "a saddle", "energy_eV": -0.35, "lengths_Å": {"Si116–O104": 1.68, "O104–H105": 2.77, "Si116–Cl119": 2.24, "H105–Cl119": 2.06, "H105–N106": 1.06}, "angles_deg": {"H105–O104–Si116": 98, "Cl119–Si116–O104": 86}, "imaginary_wavenumber_per_cm": 59, "bonded_neighbours_Å": {"O104": "Si75 1.60, Si116 1.68", "H105": "N106 1.06", "N106": "H108 1.03, H107 1.04, H105 1.06, Si76 1.82", "Si116": "H117 1.48, O104 1.68, Cl120 2.09, Cl118 2.22, Cl119 2.24", "Cl119": "Si116 2.24"}, "bader_charges_e": {"O104": -1.69, "H105": 0.5, "N106": -1.45, "Si116": 3.02, "Cl119": -0.75}, "gap_eV": {"r²SCAN+rVV10": 4.48, "HSE06-D3(BJ)": 5.29}, "dipole_e_Å": -0.91}, {"state": "the path's end", "is": "a minimum", "energy_eV": -1.37, "lengths_Å": {"Si116–O104": 1.6, "O104–H105": 3.25, "Si116–Cl119": 4.18, "H105–Cl119": 1.87, "H105–N106": 1.09}, "bonded_neighbours_Å": {"O104": "Si116 1.60, Si75 1.64", "H105": "N106 1.09", "N106": "H107 1.02, H108 1.02, H105 1.09, Si76 1.81", "Si116": "H117 1.47, O104 1.60, Cl120 2.04, Cl118 2.04", "Cl119": "none"}, "bader_charges_e": {"O104": -1.69, "H105": 0.51, "N106": -1.44, "Si116": 3.08, "Cl119": -0.76}, "gap_eV": {"r²SCAN+rVV10": 4.5, "HSE06-D3(BJ)": 5.31}, "dipole_e_Å": -0.56}, {"state": "the surface after the step", "is": "a minimum", "lengths_Å": {"Si116–O104": 1.6}, "bonded_neighbours_Å": {"O104": "Si116 1.60, Si75 1.64", "N106": "H107 1.01, H108 1.01, Si76 1.69", "Si116": "H117 1.46, O104 1.60, Cl118 2.03, Cl120 2.05"}, "bader_charges_e": {"O104": -1.69, "N106": -1.61, "Si116": 3.08}, "gap_eV": {"r²SCAN+rVV10": 4.52, "HSE06-D3(BJ)": 5.32}, "band_edges_from_the_vacuum_eV": {"r²SCAN+rVV10": {"highest_filled": -5.9, "lowest_empty": -1.38}, "HSE06-D3(BJ)": {"highest_filled": -6.56, "lowest_empty": -1.24}}, "dipole_e_Å": -0.3}, {"state": "the leaving gas", "is": "a molecule of HCl", "lengths_Å": {"H105–Cl119": 1.28}, "bonded_neighbours_Å": {"H105": "Cl119 1.28", "Cl119": "H105 1.28"}, "bader_charges_e": {"H105": 0.29, "Cl119": -0.29}, "homo_lumo_gap_eV": {"r²SCAN+rVV10": 7.77, "HSE06-D3(BJ)": 8.29}}], "positions_Å": {"saddle 2": "Si75 6.44 8.07 14.73; Si76 7.65 4.99 14.81; O104 7.34 8.28 16.03; H105 8.01 5.81 17.11; N106 8.21 4.95 16.54; H107 7.78 4.13 17.00; H108 9.23 4.84 16.57; Si116 7.87 9.23 17.30; H117 8.33 10.30 16.38; Cl118 9.51 9.92 18.63; Cl119 7.95 7.34 18.49; Cl120 6.15 10.05 18.16", "the surface after the step": "Si75 6.42 8.08 14.67; Si76 7.69 5.04 14.97; O104 7.30 8.48 16.00; N106 8.07 5.16 16.61; H107 8.21 4.31 17.15; H108 8.63 5.92 16.96; Si116 7.42 9.36 17.33; H117 8.14 10.61 17.12; Cl118 8.40 8.28 18.74; Cl120 5.56 9.84 18.05"}, "notes_on_the_results": {"doubts": ["The bound molecule, or a like form of it, lies on its path, past a saddle at -0.21 eV in r²SCAN+rVV10. That saddle counts in the rate from the gas and in desorption, though another way in might be lower. The top that is given is the highest after it, and its vibrations are estimated.", "At its path's end the HCl has given its proton to another atom, so its desorption energy includes its forming again."]}}, {"sort": "exchange of its Cl with the face's N–H", "equation": "N–H* + SiHCl₃ → N–SiHCl₂* + HCl", "reacting_bonds": {"where_the_path's_search_began": "at an NH₂ bonded to one Si, with that group's own hydrogen", "bonds_to_form": ["Si116–N113"], "bonds_to_break": ["N113–H114", "Si116–Cl118"], "pairs_that_the_search_drew_together": ["H114–Cl118"]}, "outcome": "Two saddles were found on the path.", "doubts": ["Some of these results are doubtful; see the notes after them."], "values": [{"quantity": "barrier, from the bound molecule to the highest saddle", "eV": {"r²SCAN+rVV10": 0.51, "HSE06-D3(BJ)": 0.57, "optB88-vdW": 0.5, "rev-vdW-DF2": 0.5, "ωB97M-V": 0.43}, "agreement": "The slab's 5 methods with dispersion span 0.14 eV, or 27% of r²SCAN+rVV10's value."}, {"quantity": "energy of the highest saddle, from the reactants apart", "eV": {"r²SCAN+rVV10": -0.03, "HSE06-D3(BJ)": -0.1, "optB88-vdW": -0.1, "rev-vdW-DF2": 0.04, "ωB97M-V": -0.07}, "agreement": "The slab's 5 methods with dispersion disagree on the sign, and span 0.14 eV."}, {"quantity": "reaction energy with the by-product in the gas, from the reactants apart", "eV": {"r²SCAN+rVV10": -0.02, "HSE06-D3(BJ)": -0.13, "optB88-vdW": -0.09, "rev-vdW-DF2": 0.0, "ωB97M-V": -0.08}, "agreement": "The slab's 5 methods with dispersion span 0.13 eV."}], "states": [{"state": "saddle 1", "is": "a saddle", "energy_eV": -0.03, "lengths_Å": {"Si116–N113": 2.48, "N113–H114": 1.02, "Si116–Cl118": 2.07, "H114–Cl118": 3.29}, "angles_deg": {"H114–N113–Si116": 100, "Cl118–Si116–N113": 82}, "imaginary_wavenumber_per_cm": 90, "bonded_neighbours_Å": {"N113": "H115 1.01, H114 1.02, Si84 1.76", "H114": "N113 1.02", "Si116": "H117 1.47, Cl120 2.06, Cl119 2.07, Cl118 2.07", "Cl118": "Si116 2.07"}, "bader_charges_e": {"N113": -1.53, "H114": 0.41, "Si116": 2.94, "Cl118": -0.78}, "gap_eV": {"r²SCAN+rVV10": 4.27, "HSE06-D3(BJ)": 5.11}, "dipole_e_Å": -0.28}, {"state": "the surface after the step", "is": "a minimum", "lengths_Å": {"Si116–N113": 1.69}, "bonded_neighbours_Å": {"N113": "H115 1.01, Si116 1.69, Si84 1.72", "Si116": "H117 1.47, N113 1.69, Cl120 2.03, Cl119 2.08"}, "bader_charges_e": {"N113": -2.02, "Si116": 3.03}, "gap_eV": {"r²SCAN+rVV10": 4.52, "HSE06-D3(BJ)": 5.32}, "band_edges_from_the_vacuum_eV": {"r²SCAN+rVV10": {"highest_filled": -5.94, "lowest_empty": -1.42}, "HSE06-D3(BJ)": {"highest_filled": -6.61, "lowest_empty": -1.29}}, "dipole_e_Å": -0.33}], "notes_on_the_results": {"doubts": ["The path's end isn't the equation's product, since N113–H114 formed again as it relaxed."]}}], "other_sorts_that_were_searched": [{"sort": "exchange of its H with the face's O–H", "equation": "O–H* + SiHCl₃ → O–SiCl₃* + H₂", "outcome": "The potential ranked it behind those above, so DFT didn't follow it."}, {"sort": "exchange of its H with the face's N–H", "equation": "N–H* + SiHCl₃ → N–SiCl₃* + H₂", "outcome": "The potential ranked it behind those above, so DFT didn't follow it."}], "rates": {"about": "Rates are by transition-state theory, from each named method's energies on r²SCAN+rVV10's structures, with a value for each temperature. The spread is the range of the methods' logarithms. rev-vdW-DF2 and optB88-vdW are close kin, so their agreement shows little. Gases are ideal, with their translation, rigid rotation, symmetry number and spin. Calculated vibrations are r²SCAN+rVV10's harmonic ones, of the whole molecule and of the surface's light atoms that it engages. A small imaginary one counts as real, and any under 50 cm⁻¹ is raised to that. Estimated vibrations come from a rule of ours, which turns a gas's rigid motions into soft vibrations and is fitted to calculated ones, so their prefactors are only typical ones. On 919 calculated states, most of them outside that fit, it misses the free energy's thermal part by 12% on average (about 13-fold in a rate at 280 °C), and by far more with bulky ligands, so it's shifted to match a like calculated state where there is one. Every site is taken to cover 0.2 nm², to match the calculated one, to ignore its neighbours and to trap each molecule that strikes it while it's empty. Desorption follows from that by detailed balance. Where an earlier saddle lies between the gas and the bound molecule, desorption has to cross that too. “At once” marks a constant over kT/h, about 10¹³ s⁻¹, where this theory fails and no spread is given. A reaction's rate is how fast an unreacted site is converted for good, if that were its only reaction. A product can fall back until its by-product leaves, or until a further step uses it up, which is assumed to take a second. Only the time that a site spends unreacted is counted, so a rate can exceed that step's. The rate includes the wait for a molecule, so it can't exceed the collisions, and methods that all reach that limit may still differ on the barrier. Tunnelling, other conformers and a weakly bound molecule's free gliding are left out, so the spread isn't the whole error. These are single steps on an ideal face, and not rates of growth.", "celsius": [150, 250, 350, 450], "gas_pressure_Pa": 10, "log10_collisions_with_a_site_per_second": [4.3, 4.3, 4.3, 4.2], "the_whole_molecule": {"vibrations": "calculated", "entropy_of_adsorption_J_per_mol_K_at_250_C_and_1_bar": -194, "desorption": {"log10_prefactor_per_second_at_250_C": 12.5, "arrhenius_activation_energy_eV_at_250_C": {"r²SCAN+rVV10": 0.22, "rev-vdW-DF2": 0.18, "optB88-vdW": 0.21, "HSE06-D3(BJ)": 0.23, "ωB97M-V": 0.28}, "log10_rate_constant_per_second": {"r²SCAN+rVV10": [9.9, 10.4, 10.7, 11.0], "rev-vdW-DF2": [10.3, 10.7, 11.0, 11.2], "optB88-vdW": [10.0, 10.4, 10.8, 11.0], "HSE06-D3(BJ)": [9.7, 10.2, 10.6, 10.9], "ωB97M-V": [9.2, 9.8, 10.3, 10.6], "spread": [1.1, 0.9, 0.7, 0.6]}}, "log10_share_of_sites_taken_if_it_did_not_react": {"r²SCAN+rVV10": [-8.7, -9.8, -10.5, -10.9], "rev-vdW-DF2": [-9.8, -10.6, -11.2, -11.6], "optB88-vdW": [-8.1, -9.2, -10.0, -10.6], "HSE06-D3(BJ)": [-7.2, -8.5, -9.4, -10.0], "ωB97M-V": [-9.2, -10.2, -10.8, -11.2], "spread": [2.6, 2.1, 1.8, 1.6]}}, "reactions": [{"equation": "O–H* + SiHCl₃ → O–SiHCl₂* + HCl", "vibrations": "calculated and estimated", "over_its_transition_state_from_the_bound_molecule": {"log10_prefactor_per_second_at_250_C": 13.5, "arrhenius_activation_energy_eV_at_250_C": {"r²SCAN+rVV10": 0.23, "rev-vdW-DF2": 0.21, "optB88-vdW": 0.22, "HSE06-D3(BJ)": 0.23, "ωB97M-V": 0.29}, "log10_rate_constant_per_second": {"r²SCAN+rVV10": [10.7, 11.2, 11.6, 11.9], "rev-vdW-DF2": [11.0, 11.5, 11.8, 12.0], "optB88-vdW": [10.8, 11.3, 11.7, 11.9], "HSE06-D3(BJ)": [10.7, 11.2, 11.6, 11.9], "ωB97M-V": [10.0, 10.7, 11.1, 11.5], "spread": [1.0, 0.8, 0.7, 0.5]}}, "log10_reverse_rate_constant_per_second": {"r²SCAN+rVV10": [-0.1, 2.3, 3.9, 5.1], "rev-vdW-DF2": [1.0, 3.2, 4.7, 5.8], "optB88-vdW": [0.2, 2.5, 4.1, 5.3], "HSE06-D3(BJ)": [0.5, 2.8, 4.3, 5.5], "ωB97M-V": [-0.8, 1.7, 3.5, 4.7], "spread": [1.8, 1.5, 1.2, 1.1]}, "desorption_of_its_by_product": {"log10_prefactor_per_second_at_250_C": 16.0, "arrhenius_activation_energy_eV_at_250_C": {"r²SCAN+rVV10": 0.67, "rev-vdW-DF2": 0.58, "optB88-vdW": 0.64, "HSE06-D3(BJ)": 0.64, "ωB97M-V": 0.57}, "log10_rate_constant_per_second": {"r²SCAN+rVV10": [8.1, 9.6, 10.6, 11.4], "rev-vdW-DF2": [9.2, 10.5, 11.4, 12.0], "optB88-vdW": [8.5, 9.9, 10.9, 11.6], "HSE06-D3(BJ)": [8.4, 9.9, 10.9, 11.6], "ωB97M-V": [9.3, 10.6, 11.5, 12.1], "spread": [1.2, 1.0, 0.9, 0.7]}}, "log10_chance_that_a_colliding_molecule_reacts_before_it_leaves": {"r²SCAN+rVV10": [-3.2, -3.7, -4.0, -4.2], "rev-vdW-DF2": [-3.9, -4.2, -4.5, -4.6], "optB88-vdW": [-2.5, -3.1, -3.6, -3.8], "HSE06-D3(BJ)": [-1.8, -2.6, -3.1, -3.4], "ωB97M-V": [-4.4, -4.7, -4.8, -4.9], "spread": [2.6, 2.1, 1.7, 1.5]}, "log10_rate_per_site_per_second_if_it_were_the_only_reaction": {"r²SCAN+rVV10": [1.1, 0.6, 0.2, 0.0], "rev-vdW-DF2": [0.5, 0.1, -0.2, -0.4], "optB88-vdW": [1.8, 1.1, 0.7, 0.4], "HSE06-D3(BJ)": [2.5, 1.7, 1.2, 0.8], "ωB97M-V": [-0.1, -0.4, -0.6, -0.7], "spread": [2.6, 2.1, 1.8, 1.5]}}, {"equation": "N–H* + SiHCl₃ → N–SiHCl₂* + HCl", "vibrations": "calculated and estimated", "over_its_transition_state_from_the_bound_molecule": {"log10_prefactor_per_second_at_250_C": 13.6, "log10_rate_constant_per_second": {"r²SCAN+rVV10": [7.4, 8.6, 9.4, 10.0], "rev-vdW-DF2": [7.6, 8.7, 9.5, 10.1], "optB88-vdW": [7.6, 8.7, 9.5, 10.1], "HSE06-D3(BJ)": [6.6, 8.0, 8.9, 9.5], "ωB97M-V": [8.3, 9.3, 10.0, 10.5], "spread": [1.7, 1.3, 1.1, 1.0]}}, "log10_rate_per_site_per_second_if_it_were_the_only_reaction": {"r²SCAN+rVV10": [-1.3, -1.2, -1.1, -1.0], "rev-vdW-DF2": [-2.2, -1.9, -1.6, -1.5], "optB88-vdW": [-0.5, -0.5, -0.5, -0.5], "HSE06-D3(BJ)": [-0.5, -0.5, -0.5, -0.5], "ωB97M-V": [-0.9, -0.8, -0.8, -0.7], "spread": [1.7, 1.4, 1.1, 1.0]}}]}, "notes_on_the_results": {"doubts": ["One of the face's protons moved to, or well towards, another atom under the bound molecule. The binding includes that, and no barrier to it was searched for."]}, "run_times": ["placing of the adsorbate's starts, by geometry alone: 3 s on 4 vCPUs (AMD EPYC).", "relaxations with a learned potential, and not DFT, 2 runs (120 atoms): 2 to 24 s each on one shared H100.", "anneals by molecular dynamics, and relaxations with a learned potential, and not DFT, 3 runs (118 to 120 atoms): 31 to 50 s each on one shared H100.", "search for poses with the learned potential PET-MAD-S 1.6.0 and D3 (120 atoms): 1,021 s on 16 vCPUs (Intel Xeon).", "r²SCAN+rVV10 relaxation, with the learned potential PET-MAD choosing the steps, 14 runs (115 to 120 atoms): 34 to 304 s each on 16 vCPUs (AMD EPYC, Intel Xeon).", "r²SCAN+rVV10 single point, with a search for lower electronic states, 19 runs (115 to 120 atoms): 38 to 262 s each on 16 vCPUs (AMD EPYC, Intel Xeon).", "r²SCAN+rVV10 relaxation of a molecule in the DFT code, with the learned potential PET-MAD choosing the steps, 3 runs (2 to 5 atoms): 26 to 51 s each on 8 vCPUs (AMD EPYC, Intel Xeon).", "r²SCAN+rVV10 single point of a molecule in the DFT code, with a search for lower electronic states, 3 runs (2 to 5 atoms): 14 to 30 s each on 8 vCPUs (AMD EPYC).", "search for the step's paths with the learned potential PET-MAD and D3(BJ), 4 runs (120 atoms): 2,764 to 6,704 s each on 16 vCPUs (AMD EPYC, Intel Xeon).", "first guesses at the step's saddles with the learned potential PET-MAD and D3(BJ), 4 runs (120 atoms): 296 to 542 s each on 16 vCPUs (AMD EPYC, Intel Xeon).", "searches for saddles and their ends with a learned potential, and not DFT, 12 runs (120 atoms): 25 to 318 s each on one shared H100.", "turning groups about their bonds, with no energies, 4 runs: 3 s each on 4 vCPUs (AMD EPYC).", "checks of the proposed structures with the learned potential PET-MAD and D3(BJ), 4 runs (120 atoms): 257 to 773 s each on 8 vCPUs (AMD EPYC).", "r²SCAN+rVV10 search for saddles and their ends in the DFT code, with the learned potential PET-MAD choosing the steps, 2 runs (120 atoms): 544 to 3,135 s each on 32 vCPUs (Intel Xeon).", "rev-vdW-DF2 single point of a molecule in the DFT code, with a search for lower electronic states, 3 runs (2 to 5 atoms): 35 to 62 s each on 8 vCPUs (Intel Xeon).", "optB88-vdW single point of a molecule in the DFT code, with a search for lower electronic states, 3 runs (2 to 5 atoms): 13 to 64 s each on 8 vCPUs (AMD EPYC, Intel Xeon).", "HSE06-D3(BJ) single point of a molecule in the DFT code, with a search for lower electronic states, 3 runs (2 to 5 atoms): 12 to 54 s each on 8 vCPUs (AMD EPYC, Intel Xeon).", "ωB97M-V single point of a molecule in the DFT code, with a search for lower electronic states, 3 runs (2 to 5 atoms): 35 to 196 s each on 8 vCPUs (AMD EPYC, Intel Xeon).", "rev-vdW-DF2 single point, with a search for lower electronic states, 2 runs (115 to 120 atoms): 25 to 45 s each on 16 vCPUs (AMD EPYC).", "optB88-vdW single point, with a search for lower electronic states, 2 runs (115 to 120 atoms): 29 to 88 s each on 16 vCPUs (AMD EPYC, Intel Xeon).", "HSE06-D3(BJ) single point, with a search for lower electronic states (115 atoms): 16 s on one H200.", "ωB97M-V single point, with a search for lower electronic states (115 atoms): 33 s on one H200.", "rev-vdW-DF2 single points on 6 structures in the DFT code, with a search for lower electronic states, 2 runs (120 atoms): 217 to 494 s each on 16 vCPUs (AMD EPYC, Intel Xeon).", "optB88-vdW single points on 6 structures in the DFT code, with a search for lower electronic states, 2 runs (120 atoms): 498 to 537 s each on 16 vCPUs (Intel Xeon).", "HSE06-D3(BJ) single points on 6 structures in the DFT code, with a search for lower electronic states, 2 runs (120 atoms): 1,237 to 1,324 s each on 16 vCPUs (AMD EPYC, Intel Xeon).", "ωB97M-V single points on 6 structures in the DFT code, with a search for lower electronic states, 2 runs (120 atoms): 3,508 to 5,174 s each on 16 vCPUs (AMD EPYC, Intel Xeon).", "r²SCAN+rVV10 force constants by finite differences in the DFT code, 9 runs (115 to 120 atoms): 160 to 1,265 s each on 16 vCPUs (AMD EPYC, Intel Xeon).", "r²SCAN+rVV10 force constants by finite differences in the DFT code, 2 runs (2 to 5 atoms): 76 to 102 s each on 8 vCPUs (AMD EPYC, Intel Xeon).", "HSE06-D3(BJ) single point, with a search for lower electronic states (120 atoms): 218 s on 16 vCPUs (Intel Xeon).", "ωB97M-V single point, with a search for lower electronic states (120 atoms): 671 s on 16 vCPUs (Intel Xeon).", "r²SCAN+rVV10 search for saddles and their ends in the DFT code, with the learned potential PET-MAD choosing the steps (120 atoms): 114 s on 16 vCPUs (Intel Xeon)."]}